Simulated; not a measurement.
{"series": "Interstitials at the perfect 60° dislocation (P core) in GaP", "what_changes": "the defect", "about": "These values are gathered from the members' own records, and the series may have further members that aren't given here. A pair of members is compared in the methods that have both. The methods disagree on it if two put it in opposite orders, each by more than any stated margin, and it's otherwise too close to tell if one is within that margin. Signs are counted likewise. A percentage is null where the mean size is within the margin. Agreement between methods doesn't show that they're right.", "quantities": [{"quantity": "the binding energy at the best place found, with the Fermi level at mid-gap unless a note says otherwise, in eV (positive for attraction)", "methods_and_checks": ["Plane-wave PAW DFT, on periodic arrays of dislocations 1 to 4 nm apart. r²SCAN relaxed the structures, and the other methods are single points. This kind of calculation missed its small check against measurements. In Si, r²SCAN binds neutral O 44% and neutral B 90% more strongly than measured, and neutral Au 53% more weakly, though measurements average over sites. A weaker check of sites, mostly against images of nitride alloys, passed with 9 of 10: in eight cases in GaN, AlN and diamond (four from one experiment) r²SCAN puts the solute on the observed side of the core, as its size alone would, and in GaN it picks the dislocation that gathers more Al, but not the one that gathers more Mg. Binding energies in other hosts, and the charge levels, are unchecked."], "members": [{"member": "H", "note": "Its charge is +1 at the core and +1 in the perfect crystal. Its record lists doubts.", "r²SCAN": 1.72, "HSE06": 1.78, "dielectric-dependent r²SCAN hybrid": 1.78}, {"member": "Li", "note": "Its charge is +1 at the core and +1 in the perfect crystal. Its record lists doubts.", "r²SCAN": 0.78, "HSE06": 0.79, "dielectric-dependent r²SCAN hybrid": 0.8}, {"member": "Be", "note": "Its charge is 0 at the core and +2 in the perfect crystal.", "r²SCAN": 2.57, "HSE06": 2.37, "dielectric-dependent r²SCAN hybrid": 2.59}, {"member": "O", "r²SCAN": 1.2, "HSE06": 1.2, "dielectric-dependent r²SCAN hybrid": 1.23}, {"member": "F", "note": "Its charge is +1 at the core and −1 in the perfect crystal. Its record lists doubts.", "r²SCAN": 1.06, "HSE06": 1.32, "dielectric-dependent r²SCAN hybrid": 1.18}, {"member": "Ni", "r²SCAN": 1.37, "HSE06": 1.34, "dielectric-dependent r²SCAN hybrid": 1.39}, {"member": "Cu", "note": "Its charge is +1 at the core and +1 in the perfect crystal. Its record lists doubts.", "r²SCAN": 1.45, "HSE06": 1.35, "dielectric-dependent r²SCAN hybrid": 1.45}, {"member": "Zn", "note": "Its charge is 0 at the core and +2 in the perfect crystal.", "r²SCAN": 2.56, "HSE06": 2.33, "dielectric-dependent r²SCAN hybrid": 2.55}], "agreement": {"margin": 0.03, "all methods": {"on_each_member's_sign": {"agree": 8, "disagree": 0}, "on_each_pair's_order": {"agree": 23, "disagree": 1, "too_close_to_tell": 4}}, "HSE06 against r²SCAN": {"on_each_member's_sign": {"agree": 8, "disagree": 0}, "on_each_pair's_order": {"agree": 23, "disagree": 1, "too_close_to_tell": 4}, "mean_difference": -0.0287, "mean_absolute_difference_as_percent_of_the_mean_size": 7.0, "mean_absolute_difference_in_changes_between_members_as_percent_of_their_mean_size": 23.5}, "dielectric-dependent r²SCAN hybrid against r²SCAN": {"on_each_member's_sign": {"agree": 8, "disagree": 0}, "on_each_pair's_order": {"agree": 27, "disagree": 0, "too_close_to_tell": 1}, "mean_difference": 0.0325, "mean_absolute_difference_as_percent_of_the_mean_size": 2.2, "mean_absolute_difference_in_changes_between_members_as_percent_of_their_mean_size": 5.7}}}]}